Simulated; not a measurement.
{"formula": "Pb3In2Br8", "space_group": "C2/m", "property": "effective masses", "method": {"name": "r²SCAN+rVV10 without spin–orbit coupling or phonons, as the bare bands' conductivity masses, averaged over each edge's carriers at 300 K", "program": "The DFT code and BoltzTraP2 26.3.1", "known_error": "Without spin–orbit coupling, masses in compounds of Tl, Pb, Bi, Po or At can be far off, and in our tests on two lead chalcogenides were about four times the measured ones or more."}, "notes": ["A carrier's mass is the harmonic mean over directions.", "The distance to the next band is the least at one k-point, among the states within 0.1 eV of the edge.", "Spin–orbit coupling on its heavy atoms can change the masses markedly.", "Coordinates of k are in the reciprocal axes of the conventional cell.", "The remaining notes are on the crystal's structure and ground state.", "Without spin–orbit coupling, the gap in r²SCAN+rVV10 of a halide of Tl or Pb is typically about 10% too narrow.", "With spin–orbit coupling a gap in r²SCAN+rVV10 is usually too narrow, so it needn't be nearer the real one than the gap without."], "caution": "Some of these results are doubtful; see the notes after them.", "values": {"electron_mass_mₑ": 0.55, "electron_masses_by_direction_mₑ": {"along b": 0.4, "at 19° from [101]": 0.51, "at 22° from [10−1]": 1.0}, "electron_density_of_states_mass_mₑ": 0.6, "effective_density_of_conduction_states_at_300_K_per_cm3": 1.2e+19, "conduction_bottom_at": "zone-boundary point k = (1, 0, 0)", "distance_to_the_next_conduction_band_eV": 0.42, "hole_mass_mₑ": 0.98, "hole_masses_by_direction_mₑ": {"at 20° from the normal to the ab plane": 0.41, "along b": 2.8, "along [10−1]": 3.7}, "hole_density_of_states_mass_mₑ": 1.8, "effective_density_of_valence_states_at_300_K_per_cm3": 6.2e+19, "valence_top_at": "Γ", "distance_to_the_next_valence_band_eV": 0.38}, "structure": {"cell": {"a": 16.006, "b": 8.644, "c": 7.567, "beta": 108.3}, "sites": [["Pb", "2a", 0, 0, 0], ["Pb", "4h", 0, 0.2593, 0.5], ["In", "4i", 0.2647, 0, 0.8365], ["Br", "4i", 0.1152, 0, 0.4039], ["Br", "4i", 0.3812, 0, 0.5615], ["Br", "8j", 0.1126, 0.2462, 0.9048]], "relaxed_in": "r²SCAN+rVV10", "starting_structure": "a calculated one from the Open Quantum Materials Database"}, "ground_state": {"method": "r²SCAN+rVV10", "program": "dft", "energy_above_hull_meV_per_atom": 71, "magnetic_order": "none"}, "notes_on_the_results": {"notes": ["With spin–orbit coupling the conduction bottom is at Γ, so the electrons' masses may differ from these."]}, "run_times": {"this_property": ["r²SCAN+rVV10 single point with band energies, 6 runs (13 atoms, 24 k-points): from 9 s (bands at 37 k-points) to 67 s (bands at 320 k-points) on 16 vCPUs (Intel Xeon), summing to 3.6 min.", "r²SCAN+rVV10 single point with band energies (13 atoms, 24 k-points, bands at 1 k-point): 21 s on 4 vCPUs (Intel Xeon).", "BoltzTraP2, band interpolation and Boltzmann transport (13 atoms, 5 bands, 571 irreducible k-points): 20 s on 4 vCPUs (AMD EPYC).", "Together these used 61 vCPU-minutes."]}}